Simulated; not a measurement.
{"formula": "KSmS2", "space_group": "R-3m", "property": "refractive index and optical absorption", "method": {"name": "r²SCAN+rVV10 by independent particles, moved to HSE06's gap, without excitons, local fields, phonons or spin–orbit coupling", "program": "our DFT code"}, "notes": ["The 4f electrons of Sm are held in the core, so every transition from or to them is missing, and the real crystal can absorb light below these onsets.", "The onsets share the error of HSE06's gap. In our tests on six semiconductors with 4f electrons in the core, HSE06's gap was narrower than the measured one, mostly an edge of absorption, by 0.35 eV on average and by up to 0.6.", "Coordinates of k are in the reciprocal axes of the conventional cell.", "The remaining notes are on the crystal's structure and ground state.", "Sm is calculated as trivalent, with its 4f electrons held in the core, so their moment and levels are left out. Its PAW file is pslibrary's, regenerated with an added f projector that was set by agreement with VASP.", "The gap in r²SCAN+rVV10 is usually too narrow, but the 4f levels that are left out, above all Pr's and Tb's, can really lie inside a wide gap, and make the real one narrower still."], "values": {"refractive_index_at_long_wavelengths": 2.16, "electronic_permittivity": 4.69, "refractive_index_at_589_nm": 2.27, "refractive_index_at_589_nm_by_polarisation": {"across c": 2.31, "along c": 2.17}, "birefringence_at_long_wavelengths": 0.112, "birefringence_at_589_nm": 0.141, "abbe_number": 15, "onset_of_direct_absorption_at_1_per_μm_eV": 3.75, "onset_above_band_gap_eV": 0.61, "onset_of_direct_absorption_at_10_per_μm_eV": 3.85, "direct_absorption_at_589_nm_per_μm": 0, "efficiency_of_an_ideal_solar_cell_0.5_μm_thick_by_direct_absorption_percent": 0.3}, "structure": {"cell": {"a": 4.11, "c": 21.831}, "sites": [["K", "3a", 0, 0, 0], ["Sm", "3b", 0, 0, 0.5], ["S", "6c", 0, 0, 0.2362]], "relaxed_in": "r²SCAN+rVV10", "starting_structure": "a measured one from the Crystallography Open Database"}, "ground_state": {"method": "r²SCAN+rVV10", "program": "our DFT code", "energy_above_hull_meV_per_atom": 0, "magnetic_order_without_4f_moments": "none"}, "notes_on_the_results": {"notes": ["Every transition is moved up by 0.65 eV, which makes the least direct gap 3.75 eV, as in HSE06. The band gap in HSE06 is 3.14 eV, and without phonons nothing is absorbed between the two.", "The transition across r²SCAN+rVV10's least direct gap, at the zone-boundary point k = (0, 0.5, 1), is allowed: its Kane energy 2|p|²/m is 2.00 eV, as a mean over polarisations (3.0 across c and 0.00 along c). Another strong transition lies only 0.06 eV higher, and isn't counted.", "The polarisations' onsets lie close together: their spread, from where one reaches 1 per μm to where all do, is 0.04 eV.", "Up to 11 eV, the mean ε₂, smoothed, has peaks of 6.9 at 4.5 eV, 8.3 at 7.4 eV and 7.4 at 8.2 eV.", "Sunlight (AM1.5G) offers 1.2 mA/cm² above the band gap of 3.14 eV, of which a film 500 nm thick on a mirror, with no reflection at its front, absorbs 0.1 by direct transitions. With only the radiative loss of a perfect absorber with that gap, a film's efficiency would be 0.3%. With so indirect a gap a real film also absorbs with a phonon's help, as silicon does, and could be far more efficient."], "on_the_method": {"known_error": "We have no test with 4f electrons held in the core, and in our tests on 54 other crystals with direct gaps over 1.2 eV, it missed the refractive index measured below the gap by 3% on average."}}, "run_times": {"this_property": ["Our DFT code, HSE06 single point with band energies (4 atoms, 108 k-points, bands at 2 k-points): 19 s on 16 vCPUs (AMD EPYC).", "Our DFT code, r²SCAN+rVV10 single point with independent-particle optics, 2 runs (4 atoms, 196 k-points): 8 s (1 k-point for the optics, 15 empty bands) and 34 s (25 empty bands) on 4 vCPUs (AMD EPYC).", "Together these used 7.9 vCPU-minutes."]}}